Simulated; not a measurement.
{"formula": "Mg4In3Bi", "space_group": "Pmma", "property": "relaxed structure and formation energy", "method": {"name": "r²SCAN", "program": "dft", "known_error": "On alloys and other crystals with few anions or none in our tests, it missed measured formation enthalpies by 0.05 eV per atom and volumes by 1.5% on average. Its competing phases and elements may have used any of our builds. Put on one zero, their energies agreed within 0.13 meV per atom in nine of ten, but about one magnetic run in fifty ended in another state."}, "notes": ["A learned potential took the relaxation's first steps, and DFT finished it. No distortion of lower symmetry was looked for, except any that an order of spins or orbitals brings, so the crystal may be unstable against one.", "The values with spin–orbit coupling rest on a further run, with no atom moved. All the others leave it out.", "The hull is built from a list of measured and predicted phases of these elements, in the same method. Most of those were relaxed by a learned potential and then loosely by DFT, which in a few left the potential's cell as it was.", "Without spin–orbit coupling, which lowers free atoms of Tl, Pb, Bi and Po, the cohesive energy is too high.", "The states at the Fermi level are averaged over about 0.1 eV.", "A label such as Mg1 counts that element's sites, in the structure's order.", "The formation energy is relative to hcp Mg, tetragonal In and rhombohedral Bi.", "Our list of phases has no other structure of this formula, so none was compared."], "structure": {"cell": {"a": 10.435, "b": 6.735, "c": 5.446}, "sites": [["Mg", "4g", 0, 0.2406, 0], ["Mg", "4k", 0.25, 0.2418, 0.3696], ["In", "2c", 0, 0, 0.5], ["In", "2e", 0.25, 0, 0.8727], ["In", "2f", 0.25, 0.5, 0.892], ["Bi", "2d", 0, 0.5, 0.5]], "relaxed_in": "r²SCAN", "before_relaxation": {"source": "a calculated one from the Alexandria database", "space_group": "Pmma", "cell": {"a": 10.547, "b": 6.892, "c": 5.417}, "sites": [["Mg", "4g", 0, 0.2417, 0], ["Mg", "4k", 0.25, 0.2428, 0.382], ["In", "2c", 0, 0, 0.5], ["In", "2e", 0.25, 0, 0.8871], ["In", "2f", 0.25, 0.5, 0.8958], ["Bi", "2d", 0, 0.5, 0.5]]}}, "values": {"formation_energy_eV_per_atom": -0.092, "energy_above_hull_meV_per_atom": 98, "cohesive_energy_eV_per_atom": 2.13, "band_gap_eV": 0.0, "states_at_fermi_level_per_eV_per_atom": 0.41, "unenhanced_sommerfeld_coefficient_mJ_per_K2_per_mol_of_atoms": 0.97, "density_g_per_cm3": 5.65, "volume_Å3_per_atom": 23.92, "magnetic_order": "none", "formation_energy_with_spin_orbit_eV_per_atom": -0.083, "band_gap_with_spin_orbit_eV": 0.0, "states_at_fermi_level_with_spin_orbit_per_eV_per_atom": 0.41, "dimensions_of_bonding": 3, "is_polar": false, "nearest_neighbours_Å": {"Mg–In": 3.13, "Mg–Bi": 3.21}, "neighbours": {"Mg1": "6 In (2 at 3.15, 2 at 3.17 and 2 at 3.19 Å), 2 Bi at 3.24 Å and 4 Mg (1 at 3.24, 2 at 3.29 and 1 at 3.49 Å) [cuboctahedron]", "Mg2": "6 In at 3.13 to 3.33 Å, 2 Bi at 3.21 Å and 4 Mg (1 at 3.26, 2 at 3.29 and 1 at 3.48 Å) [anticuboctahedron]", "In1": "8 Mg (4 at 3.16 and 4 at 3.17 Å), 2 In at 3.31 Å and 2 Bi at 3.37 Å [cuboctahedron]", "In2": "8 Mg (4 at 3.15, 2 at 3.16 and 2 at 3.19 Å) and 4 In (2 at 3.31 and 2 at 3.37 Å) [anticuboctahedron]", "In3": "8 Mg (2 at 3.13, 4 at 3.19 and 2 at 3.33 Å), 2 In at 3.37 Å and 2 Bi at 3.37 Å [anticuboctahedron]", "Bi": "8 Mg (4 at 3.21 and 4 at 3.24 Å) and 4 In at 3.37 Å [cuboctahedron]"}, "lowest_mixture_of_other_formulas": [{"formula": "Mg3In4", "space_group": "Cmmm", "share_of_atoms": 0.438, "formation_energy_eV_per_atom": -0.123, "structure_is_by_analogy": true}, {"formula": "Mg3Bi2", "space_group": "Ia-3", "share_of_atoms": 0.312, "formation_energy_eV_per_atom": -0.324, "structure_is_from": "the Materials Project"}, {"formula": "MgIn", "space_group": "P4/mmm", "share_of_atoms": 0.25, "formation_energy_eV_per_atom": -0.136, "structure_is_from": "the Materials Project"}], "energy_above_that_mixture_meV_per_atom": 98}, "notes_on_the_results": {"notes": ["No lower state came from starting with parallel or opposed spins."]}, "run_times": {"relaxation_and_ground_state": ["The learned potential PET-MAD, first guess at the structure, which DFT may not use (16 atoms): 15 s on 4 vCPUs (AMD EPYC).", "r²SCAN single point, 3 runs (16 atoms): from 16 s (96 k-points, light settings) to 44 s (36 k-points, spin-polarised) on 4 vCPUs (Intel Xeon), summing to 80 s.", "r²SCAN single point, 9 runs: from 9 s (16 atoms, 80 k-points, spin-polarised, light settings) to 36 s (32 atoms, 48 k-points, spin-polarised, light settings) on 16 vCPUs, summing to 3.1 min.", "r²SCAN relaxation, 2 runs (16 atoms): 28 s (240 k-points, 5 steps) and 29 s (108 k-points, 6 steps) on 16 vCPUs (Intel Xeon).", "r²SCAN single point with band energies (16 atoms, 120 k-points, bands at 138 k-points): 21 s on 16 vCPUs (Intel Xeon).", "r²SCAN single point with density of states (16 atoms, 64 k-points, 512-point k-mesh for the density of states): 18 s on 16 vCPUs (Intel Xeon).", "r²SCAN+SOC single point with density of states (16 atoms, 64 k-points, 512-point k-mesh for the density of states): 1.9 min on 16 vCPUs (Intel Xeon).", "Together these used 1.9 vCPU-hours."]}}